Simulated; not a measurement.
{"formula": "Al4C2SeS", "space_group": "I-4", "property": "second-order optical susceptibility", "method": {"name": "r²SCAN perturbation theory to third order, for the electrons at low frequency with the ions held", "program": "The DFT code, with our own scripts for the figures over directions", "known_error": "In our tests on 17 crystals with gaps over 1.5 eV in r²SCAN, a main entry was typically 15% from the one measured with infrared light and at worst 3 times it, in NaNO₂, and small entries were far rougher."}, "notes": ["The response has local fields but no excitons, and keeps r²SCAN's own gap, which is about 1.9 eV on its k-mesh, though a mesh can miss the band edges.", "d is half of χ⁽²⁾, in Voigt's notation with x, y and z along a, b and c. Symmetry, and Kleinman's at low frequency, gives the entries that aren't listed, and all change sign in the inverted crystal.", "A powder's d is Kurtz and Perry's root mean square over orientations, which ignores phase matching. The largest d is a size, without its sign.", "The remaining notes are on the crystal's structure and ground state.", "The gap in r²SCAN is typically 20 to 30% too narrow, by our tests."], "values": {"powder_d_pm_per_V": 8.85, "largest_d_with_pump_and_harmonic_polarised_alike_pm_per_V": 12.1, "light_polarised_for_that_d": "at θ = 55° from z and φ = −44° from x", "d_pm_per_V": {"d14": -10.5, "d31": 0.5}, "refractive_indices_for_light_polarised": {"across c": 2.538, "along c": 2.466}, "miller_ratio_pm_per_V": 0.059}, "structure": {"cell": {"a": 5.099, "c": 9.741}, "sites": [["Al", "8g", 0.1685, 0.2448, 0.1273], ["C", "2a", 0, 0, 0], ["C", "2c", 0, 0.5, 0.25], ["Se", "2b", 0, 0, 0.5], ["S", "2d", 0, 0.5, 0.75]], "relaxed_in": "r²SCAN", "starting_structure": "a calculated one from the Open Quantum Materials Database"}, "ground_state": {"method": "r²SCAN", "program": "dft", "energy_above_hull_meV_per_atom": 8, "magnetic_order": "none"}, "notes_on_the_results": {"notes": ["Miller's ratio is the powder's d over the cube of the mean linear susceptibility. The run bounds its own numerical error at 0.02 pm/V in an entry of d."]}, "run_times": {"this_property": ["r²SCAN DFPT Raman tensors and χ⁽²⁾ with their ground state (8 atoms, 5×5×5 k-mesh, 7×7×7 k-mesh for the density and further k-points of its own for the field's response): 57 s on 16 vCPUs (AMD EPYC)."]}}